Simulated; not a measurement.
{"formula": "W2CoNiP4", "space_group": "P-3m1", "property": "relaxed structure and formation energy", "method": {"name": "r²SCAN", "program": "our DFT code", "known_error": "On compounds other than oxides and halides in our tests, it missed measured formation enthalpies by 0.06 eV per atom and volumes by 1.6% on average. Its competing phases and elements may have used any of our builds. Put on one zero, their energies agreed within 0.13 meV per atom in nine of ten, but about one magnetic run in fifty ended in another state."}, "notes": ["A learned potential took the relaxation's first steps, and DFT finished it. No distortion of lower symmetry was looked for, except any that an order of spins or orbitals brings, so the crystal may be unstable against one.", "The values with spin–orbit coupling rest on a further run, with no atom moved. All the others leave it out. In our tests on six compounds, our DFT code and VASP differed by 0.01 eV per atom on average in the coupling's effect on the formation energy.", "The hull is built from a list of measured and predicted phases of these elements, in the same method. Most of those were relaxed by a learned potential and then loosely by DFT, which in a few left the potential's cell as it was.", "In our tests the cohesive energies of 22 transition metals missed by 0.4 eV per atom on average, and a compound carries its elements' errors in proportion.", "The states at the Fermi level are averaged over about 0.1 eV.", "A label such as P1 counts that element's sites, in the structure's order.", "Our list of phases has no other structure of this formula, so none was compared.", "r²SCAN puts the magnetic metals Cr, Fe and Co too low in energy beside many of their compounds, so one that has been made can seem unstable, most of all where that element is among its competing phases. In our tests, the formation energies of CoSb, Co₂P, Zr₂Co, HfCo₂, FeGe, FeSi and Cr₃Si lay about 0.1 to 0.2 eV per atom above measured ones, but those of Pt's alloys with Cr or Fe (CrPt₃, FePt, FePt₃ and Fe₃Pt) lay about as far below."], "values": {"formation_energy_eV_per_atom": -0.509, "energy_above_hull_meV_per_atom": 0, "cohesive_energy_eV_per_atom": 5.37, "band_gap_eV": 0.0, "states_at_fermi_level_per_eV_per_atom": 0.34, "unenhanced_sommerfeld_coefficient_mJ_per_K2_per_mol_of_atoms": 0.79, "density_g_per_cm3": 9.56, "volume_Å3_per_atom": 13.23, "magnetic_order": "none", "formation_energy_with_spin_orbit_eV_per_atom": -0.49, "band_gap_with_spin_orbit_eV": 0.0, "states_at_fermi_level_with_spin_orbit_per_eV_per_atom": 0.34, "dimensions_of_bonding": 3, "is_polar": false, "nearest_neighbours_Å": {"Co–P": 2.25, "Ni–P": 2.3, "W–P": 2.45}, "neighbours": {"W": "6 P (3 at 2.45 and 3 at 2.48 Å), 1 Co at 2.76 Å, 1 Ni at 2.81 Å and 6 W at 3.31 Å [WP₆ trigonal prism]", "Co": "6 P at 2.25 Å and 2 W at 2.76 Å [CoP₆ octahedron, angles 85 to 95°]", "Ni": "6 P at 2.30 Å and 2 W at 2.81 Å [NiP₆ octahedron]", "P1": "3 Co at 2.25 Å and 3 W at 2.48 Å", "P2": "3 Ni at 2.30 Å and 3 W at 2.45 Å"}, "shortest_distances_of_other_pairs_Å": {"Co–Co": 3.31, "Ni–Ni": 3.31}, "lowest_mixture_of_other_formulas": [{"formula": "WCoP2", "space_group": "P6_3/mmc", "share_of_atoms": 0.5, "formation_energy_eV_per_atom": -0.499, "structure_is_from": "OQMD"}, {"formula": "WNiP2", "space_group": "P6_3/mmc", "share_of_atoms": 0.5, "formation_energy_eV_per_atom": -0.507, "structure_is_from": "the Materials Project"}], "energy_above_that_mixture_meV_per_atom": -6}, "structure": {"cell": {"a": 3.31, "c": 11.157}, "sites": [["W", "2c", 0, 0, 0.2478], ["Co", "1a", 0, 0, 0], ["Ni", "1b", 0, 0, 0.5], ["P", "2d", "1/3", "2/3", 0.1064], ["P", "2d", "1/3", "2/3", 0.3859]], "relaxed_in": "r²SCAN", "before_relaxation": {"source": "a calculated one from the Open Quantum Materials Database", "space_group": "P-3m1", "cell": {"a": 3.315, "c": 11.223}, "sites": [["W", "2c", 0, 0, 0.2478], ["Co", "1a", 0, 0, 0], ["Ni", "1b", 0, 0, 0.5], ["P", "2d", "1/3", "2/3", 0.1065], ["P", "2d", "1/3", "2/3", 0.3859]]}}, "notes_on_the_results": {"notes": ["Through its 6 P, W shares faces with 1 Co and 1 Ni, edges with 6 W, and corners with 6 Co and 6 Ni. Through its 6 P, Co shares faces with 2 W, edges with 6 Co, and corners with 12 W. Through its 6 P, Ni shares faces with 2 W, edges with 6 Ni, and corners with 12 W.", "The formation energy is relative to bcc W, ferromagnetic fcc Co (lower in r²SCAN than its usual form), ferromagnetic fcc Ni and black P (measured enthalpies usually start from red P or else from white P, which lies higher).", "No lower state came from starting with parallel or opposed spins."]}, "run_times": {"relaxation_and_ground_state": ["The learned potential PET-OMat, first guess at the structure, which DFT may not use (8 atoms): 10 s on 4 vCPUs (AMD EPYC).", "Our DFT code, r²SCAN single point, 7 runs (8 atoms): from 8 s (432 k-points, light settings) to 14 s (432 k-points, spin-polarised, light settings) on 4 vCPUs (AMD EPYC), summing to 75 s.", "Our DFT code, r²SCAN single point, 3 runs (16 atoms, spin-polarised, light settings): from 10 s (216 k-points) to 16 s (288 k-points) on 16 vCPUs (AMD EPYC), summing to 41 s.", "Our DFT code, r²SCAN relaxation (8 atoms, 450 k-points, 4 steps): 7 s on 16 vCPUs (AMD EPYC).", "Our DFT code, r²SCAN single point with band energies (8 atoms, 576 k-points, bands at 230 k-points): 7 s on 16 vCPUs (AMD EPYC).", "Our DFT code, r²SCAN single point with density of states (8 atoms, 225 k-points, 1,800-point k-mesh for the density of states): 14 s on 4 vCPUs (AMD EPYC).", "Our DFT code, r²SCAN+SOC single point with density of states (8 atoms, 225 k-points, 1,800-point k-mesh for the density of states): 16 s on 16 vCPUs (AMD EPYC).", "Together these used 26 vCPU-minutes."]}}